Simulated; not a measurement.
{"formula": "Bi2S3", "space_group": "C2/m", "property": "orbital make-up of the electronic states", "method": {"name": "r²SCAN+rVV10, with Löwdin's projections of the states", "program": "our DFT code", "known_error": "In our tests on 61 crystals, our DFT code and VASP agreed within 0.05 eV on a centre and 1 point on a share nine times in ten, but another choice of orbitals often changes a share by 10 to 60% of itself, and typically moves a centre by 0.1 eV, or by 0.3 for an early metal's d and 0.7 for a metal's p."}, "notes": ["Our DFT code projects the states on free atoms' orbitals, made orthogonal by Löwdin's method, and our own script averages over energy, so counts and shares are approximate.", "A shell's centre is the mean energy of the middle 80% of its filled states, over all its element's atoms, and its marks are the means around their 10% and 90% points. Its count includes its share of the bonds, so a formally empty shell has one too.", "Energies are from the valence-band top, and states are counted down to −17 eV. A shell may have gaps between its marks, so its centre is a mean and needn't be a level. Weight in a distant band can pull a mark far out, and the centre too.", "The shares of the highest filled and the lowest empty state are means over any states that are degenerate with them. Those within 0.3 eV can differ, since a flatter band nearby can outweigh that state.", "The rest of the states lies in shells that aren't named, such as most elements' outer s, or in no orbital, as between the atoms.", "These states are calculated without spin–orbit coupling, which would split Bi 6p, and could mix or swap the make-up of the band edges.", "The remaining notes are on the crystal's structure and ground state.", "The ground state's two gaps alone don't show whether spin–orbit coupling has inverted the bands.", "Without spin–orbit coupling, the gap in r²SCAN+rVV10 of a compound of Pb, Bi or Po can be far wider than the real one, as it is in PbTe and Bi₂Te₃.", "With spin–orbit coupling a gap in r²SCAN+rVV10 is usually too narrow, unless the bands are inverted, so it needn't be nearer the real one than the gap without."], "values": {"filled_shells": {"Bi 6s": {"electrons_per_atom": 2.0, "centre_eV": -10.14, "lower_mark_eV": -13.7, "upper_mark_eV": -3.2}, "Bi 6p": {"electrons_per_atom": 2.2, "centre_eV": null, "lower_mark_eV": null, "upper_mark_eV": -2.0}, "S 3p": {"electrons_per_atom": 4.7, "centre_eV": -2.38, "lower_mark_eV": -5.2, "upper_mark_eV": -0.7}}, "shares_within_0.3_eV_of_the_valence_band_top_percent": {"S 3p": 81, "Bi 6s": 12, "Bi 6p": 5, "the rest": 2}, "shares_within_0.3_eV_of_the_conduction_band_bottom_percent": {"Bi 6p": 71, "S 3p": 9, "Bi 6s": 1, "the rest": 19}, "shares_of_the_highest_filled_state_percent": {"S 3p": 83, "Bi 6s": 14, "Bi 6p": 1, "the rest": 2}, "shares_of_the_lowest_empty_state_percent": {"Bi 6p": 76, "S 3p": 2, "the rest": 22}}, "structure": {"cell": {"a": 17.387, "b": 4.026, "c": 11.217, "beta": 95.25}, "sites": [["Bi", "4i", 0.1507, 0, 0.467], ["Bi", "4i", 0.1637, 0, 0.0784], ["Bi", "4i", 0.4804, 0, 0.202], ["S", "2a", 0, 0, 0], ["S", "4i", 0.0321, 0, 0.6459], ["S", "4i", 0.2947, 0, 0.3913], ["S", "4i", 0.3234, 0, 0.0865], ["S", "4i", 0.3633, 0, 0.7447]], "relaxed_in": "r²SCAN+rVV10", "starting_structure": "a calculated one from the Alexandria database"}, "ground_state": {"method": "r²SCAN+rVV10", "program": "our DFT code", "energy_above_hull_meV_per_atom": 32, "magnetic_order": "none"}, "notes_on_the_results": {"notes": ["Part of Bi 6p lies far down, among the s bands, which pull its lower mark down to −12.3 eV, and can pull its centre too, which comes out at −4.41 eV, so neither is given as a value.", "The remaining notes are on the crystal's structure and ground state.", "The crystal lies 32 meV per atom above another structure of this formula, a measured one (COD 9003474) in space group Pnma."]}, "run_times": {"this_property": ["Our DFT code, r²SCAN+rVV10 single point with density of states (15 atoms, 147 k-points, 980-point k-mesh for the density of states): 51 s on 16 vCPUs (AMD EPYC)."]}}